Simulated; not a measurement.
{"formula": "BaLaAuTe2Se", "space_group": "Cmcm", "property": "dielectric response", "method": {"name": "r²SCAN perturbation theory for the field, and r²SCAN+rVV10 finite displacements for the vibrations, at 0 K", "program": "dft", "known_error": "In our tests against measurements, in r²SCAN, electronic permittivities over 5, in transition metals' compounds, were typically 16% too high (12 crystals)."}, "notes": ["In our tests on crystals that have gaps under 1.5 eV and no Pb or Bi, the electronic permittivity was up to 40% off.", "The indices and the reflectance, at normal incidence, hold well below the gap and above the vibrations, and the polarisability is by Clausius and Mossotti's relation. A single permittivity is a mean over directions, and the single index and the reflectance follow from the mean electronic permittivity. The principal indices are listed lowest first, and the birefringence is their spread.", "Tensors have x along a and y in the plane of a and b, and a Born tensor is that of the atom at its site's listed position, with a row for each direction of the field.", "The listed frequencies are harmonic, at Γ and transverse, with each degenerate set given once, and a negative one is imaginary. Stability away from Γ wasn't calculated.", "The values leave out spin–orbit coupling.", "The remaining notes are on the crystal's structure and ground state.", "Without spin–orbit coupling, a narrow gap in r²SCAN+rVV10 of a compound of Sb, Te, Hg or Tl can be too wide as well as too narrow.", "With spin–orbit coupling a gap in r²SCAN+rVV10 is usually too narrow, so it needn't be nearer the real one than the gap without."], "caution": "Some of these results are doubtful; see the notes after them.", "values": {"static_permittivity": null, "electronic_permittivity": 8.31, "ionic_permittivity": null, "refractive_index": 2.88, "principal_refractive_indices": [2.83, 2.894, 2.922], "birefringence": 0.092, "reflectance_below_the_gap": 0.235, "electronic_polarisability_Å3_per_formula_unit": 31.9, "static_permittivity_tensor": null, "electronic_permittivity_tensor": [[8.54, 0, 0], [0, 8.01, 0], [0, 0, 8.38]], "born_charges_e": [{"site": "Ba", "mean": 2.99, "tensor": [[2.62, 0, 0], [0, 3.53, 0], [0, 0, 2.82]]}, {"site": "La", "mean": 3.77, "tensor": [[4.23, 0, 0], [0, 2.62, 0.83], [0, 0.47, 4.47]]}, {"site": "Au", "mean": 0.84, "tensor": [[1.12, 0, 0], [0, 0.81, 0], [0, 0, 0.58]]}, {"site": "Te", "mean": -2.38, "tensor": [[-2.57, 0, 0], [0, -2.32, 0.25], [0, 0.41, -2.26]]}, {"site": "Se", "mean": -2.84, "tensor": [[-2.84, 0, 0], [0, -2.32, 0], [0, 0, -3.35]]}], "infrared_active_frequencies_cm-1": [-8, 45, 52, 52, 79, 83, 87, 103, 112, 113, 123, 133, 140, 146, 149, 151], "permittivity_that_each_adds": null, "other_optical_frequencies_cm-1": [11, 44, 44, 46, 59, 68, 70, 90, 99, 105, 110, 113, 120, 123, 131, 146, 161], "highest_polar_longitudinal_frequency_cm-1": 179}, "structure": {"cell": {"a": 4.509, "b": 14.891, "c": 11.219}, "sites": [["Ba", "4c", 0, 0.2661, 0.25], ["La", "4a", 0, 0, 0], ["Au", "4c", 0, 0.5305, 0.25], ["Te", "8f", 0, 0.3518, 0.5605], ["Se", "4c", 0, 0.9263, 0.25]], "relaxed_in": "r²SCAN+rVV10", "starting_structure": "a calculated one from the Open Quantum Materials Database"}, "ground_state": {"method": "r²SCAN+rVV10", "program": "dft", "energy_above_hull_meV_per_atom": 19, "magnetic_order": "none"}, "notes_on_the_results": {"notes": ["The least direct gap is only 1.37 eV in r²SCAN+rVV10, whose gaps are usually too narrow, so the electronic permittivity and the figures that grow with it may be too large. In our tests r²SCAN's ε∞ was 7% above measurement in GaAs, but 29% in Cu₂O, whose band edge has d states.", "The static permittivity is too unsure to count as a result. A polar vibration, at 8i cm⁻¹, is too near zero to tell whether the crystal would distort, since for such a vibration a real frequency under 20 cm⁻¹ can't be told from an imaginary one. From the electrons and the real vibrations alone, the static permittivity would be 15.6 along a, 14.4 along b and 16.1 along c, with a mean of 15.4.", "The lowest optical vibration's kinetic energy is 73% Au and 16% Te, and the highest one's 92% Se.", "The structure's symmetry forbids piezoelectricity."]}, "run_times": {"this_property": ["r²SCAN+rVV10 finite-difference Γ-point phonons with their ground state, 2 runs (12 atoms): 1.8 min (81 k-points) and 6.6 min (288 k-points) on 16 vCPUs (AMD EPYC).", "r²SCAN DFPT permittivity and Born charges with their ground state (12 atoms, 81 k-points, further k-points of its own for the field's response): 61 s on 16 vCPUs (AMD EPYC).", "Together these used 2.5 vCPU-hours."]}}